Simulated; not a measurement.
{"formula": "Bi4TaO8Cl", "space_group": "P4/mmm", "property": "electric field gradients and quadrupole couplings", "method": {"name": "r²SCAN", "program": "dft", "known_error": "In our tests on 74 crystals, 83 quadrupole couplings of various elements lay typically 10% from the measured ones, and within 25% four times in five, though small ones can be far off."}, "notes": ["The gradients are for atoms at rest. Vzz is the tensor's principal value of largest size. A coupling is the size of eQVzz/h, for the isotope's tabulated quadrupole moment Q (Stone, IAEA, INDC(NDS)-0833, 2021, and for Bi arXiv:2503.19488). A site's number counts its element's sites in the structure's order. The gradients are calculated with harder PAW data than usual, which can change the gradients at elements other than Bi by about a tenth.", "Spin–orbit coupling is left out, which can move the gradients at and beside Bi and Ta. In our tests it moved some heavy elements' by next to nothing, and Bi's in Bi₂Se₃ by over half.", "The remaining notes are on the crystal's structure and ground state.", "A real form can lie above another if it is made at high pressure or temperature. DFT can also misrank two forms, as r²SCAN puts rutile above anatase, and hcp Co above bcc.", "The gap in r²SCAN is typically 20 to 30% too narrow, by our tests.", "With spin–orbit coupling a gap in r²SCAN is usually too narrow, so it needn't be nearer the real one than the gap without."], "values": {"sites": {"Bi1": {"Vzz_1e21_V_per_m2": -24.1, "asymmetry": 0.0, "Vzz_axis": "along c", "isotope": "209Bi", "quadrupole_coupling_size_MHz": 246, "highest_NQR_line_MHz": 41.0}, "Bi2": {"Vzz_1e21_V_per_m2": -8.58, "asymmetry": 0.0, "Vzz_axis": "along c", "isotope": "209Bi", "quadrupole_coupling_size_MHz": 87.6, "highest_NQR_line_MHz": 14.6}, "Ta": {"Vzz_1e21_V_per_m2": 7.56, "asymmetry": 0.0, "isotope": "181Ta", "quadrupole_coupling_size_MHz": 580, "highest_NQR_line_MHz": 124}, "O1": {"Vzz_1e21_V_per_m2": 0.63, "asymmetry": 0.66, "isotope": "17O", "quadrupole_coupling_size_MHz": 0.389, "highest_NQR_line_MHz": 0.109}, "O2": {"Vzz_1e21_V_per_m2": -3.62, "asymmetry": 0.0, "isotope": "17O", "quadrupole_coupling_size_MHz": 2.24, "highest_NQR_line_MHz": 0.673}, "O3": {"Vzz_1e21_V_per_m2": 1.94, "asymmetry": 0.46, "isotope": "17O", "quadrupole_coupling_size_MHz": 1.2, "highest_NQR_line_MHz": 0.347}, "Cl": {"Vzz_1e21_V_per_m2": 0.8, "asymmetry": 0.0, "isotope": "35Cl", "quadrupole_coupling_size_MHz": 1.58, "highest_NQR_line_MHz": 0.792}}}, "structure": {"cell": {"a": 3.876, "c": 14.092}, "sites": [["Bi", "2g", 0, 0, 0.3587], ["Bi", "2h", 0.5, 0.5, 0.1819], ["Ta", "1a", 0, 0, 0], ["O", "2f", 0, 0.5, 0], ["O", "2g", 0, 0, 0.1417], ["O", "4i", 0, 0.5, 0.2827], ["Cl", "1d", 0.5, 0.5, 0.5]], "relaxed_in": "r²SCAN", "starting_structure": "a calculated one from the Materials Project"}, "ground_state": {"method": "r²SCAN", "program": "dft", "energy_above_hull_meV_per_atom": 68, "magnetic_order": "none"}, "notes_on_the_results": {"notes": ["By Löwdin's projections, Bi1's p orbital along the axis of Vzz holds 0.67 electrons, and the two across it 0.54 each on average; Bi2's p orbital along the axis of Vzz holds 0.53 electrons, and the two across it 0.50 each on average. These counts move charge from anions to cations, so they compare only between sites with like neighbours, and to about 0.03 electron. In our tests an imbalance of under 0.2 electron followed the gradient poorly.", "The remaining notes are on the crystal's structure and ground state.", "The crystal lies 68 meV per atom above another structure of this formula, one from the Materials Project in space group Pbcn."]}, "run_times": {"this_property": ["r²SCAN single point with electric field gradients (14 atoms, 196 k-points, 800 eV cutoff): 34 s on 4 vCPUs (AMD EPYC).", "r²SCAN single point (14 atoms, 196 k-points): 15 s on 4 vCPUs (AMD EPYC).", "Together these used 3.3 vCPU-minutes."]}}